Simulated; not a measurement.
{"material": "amorphous SiO₂/largely crystalline HfO₂ with an oxide layer of 75% Sc and 25% Mo", "family": "dipole layers between amorphous silica and largely crystalline hafnia", "design": {"dopant": "Sc", "codopant": "Mo", "share": 25}, "added_cations_1e14_per_cm2": {"Mo": 1.81, "Sc": 5.44}, "method": "Learned potentials made this structure. NEP89 quenched the two films, and PET-MAD relaxed them, and then, with every mass set to 25 u, melted the middle of the stack at 5000 K, held it at 3200 K for 4.5 ps, cooled it to 1400 K in 9 ps and then to 100 K, and relaxed it. r²SCAN at 500 eV (PAW, Γ point, dipole correction) then relaxed it for up to 12 steps, towards 0.12 eV/Å. Atoms tagged 0 stayed where the potentials put them, and those tagged 2 moved as one body. The undoped stacks' and crystalline oxides' values were calculated beforehand in the DFT code, with the same PAW files. A threshold shift is the vacuum step of a blank, which is the same stack with a layer of HfO₂, less this stack's.", "check_against_measurements": "This method missed its check: for six elements, differences between mean shifts were 0.32 V off, where 0.25 was allowed and predicting no change gives 0.44. That supports a large change's direction, and not its size. The other quantities are unchecked. No measured shift was compared for Mo. Measured with Sc alone, in other stacks: −0.05 V for a whole film of its oxide, with fixed charge taken out (Adachi et al., ECS Transactions 11(4), 157, 2007).", "limits": "There is no silicon channel, gate metal or fixed charge, and the layer was put at the interface by hand. The potentials have no explicit long-range electrostatics. PET-MAD's energies favour large dipoles more than r²SCAN's do, so it probably exaggerates differences between layers. The slab's free faces can set its gap. The melt's height is fixed by an assumed volume for each oxide, which the added thickness mostly repeats.", "note": "This is one small glass. Its step scatters from glass to glass by 0.6 to 1.2 V, depending on the layer, so only the mean of many is a prediction. A state's shares are as the DFT code divides it among the atoms, and another division would give other shares.", "zero_of_the_shifts": "The blank only adds HfO₂ to HfO₂, which should shift nothing, yet its vacuum step lies 0.26 ± 0.05 V from that of the stack with no layer, for an unknown cause. So the zero of these shifts is unsure by about that much, and those from the blank were mostly more negative than the measured ones. This layer's mean shift is negative from the blank and positive from the stack with no layer, so the calculation doesn't show which way it moves a threshold.", "threshold_shift_of_all_cells_V": {"mean": -0.052, "standard_error": 0.078, "cells": 125, "mean_from_the_stack_with_no_layer": 0.204}, "r2SCAN": {"vacuum_step_hafnia_less_silica_eV": -1.332, "slab_gap_eV": 2.507, "highest_filled_state_shares": {"Si": 0.0, "O": 0.94, "Hf": 0.05, "Sc": 0.0, "Mo": 0.0}, "lowest_empty_state_shares": {"Si": 0.0, "O": 0.37, "Hf": 0.03, "Sc": 0.03, "Mo": 0.58}, "threshold_shift_V": -0.689, "largest_force_left_eV_per_angstrom": 0.204, "dopants": {"Mo": {"effective_coordination_number": 4.16, "oxygen_bond_angstrom": 1.819, "share_of_its_oxygens_on_Si": 0.11, "share_of_its_oxygens_on_Hf": 0.67}, "Sc": {"effective_coordination_number": 4.67, "oxygen_bond_angstrom": 2.046, "share_of_its_oxygens_on_Si": 0.41, "share_of_its_oxygens_on_Hf": 0.55}}, "Si_O_Si_bridges": 43, "oxygens_on_one_Si": 10, "O_O_bonds": 0}, "structure_from_the_learned_potentials": {"cell_angstrom": [10.5, 10.5, 29.0], "elements": "Si O O Si O O Si O O O O O O O O O O O Si Si O Si O O O O Si Si O O Si O O Si Si O Si O Si Si O O O O Si Si O O O O O O O Si Si O O O Si Si Si O O Si O O O Si O O O Si O Hf Hf O Hf O O O Hf O O Hf O O O O O O Hf Hf Hf O O O O Hf O Hf Hf O O Hf Hf O O Hf O Hf Hf O Hf O Hf O Hf O O O O O Hf O O Hf O O O Hf O O O O O O O O O O O Hf O Hf O Sc O O Mo O Sc Sc O O O O O Sc Mo O O O O Sc O O Sc", "tags": "11011001011100100110111101100100010001010000011110010010001101101000101011122212211221222112121122221112122112222112111122112212112121122122111211111111111111111111111", "positions_angstrom": [[2.16, 0.91, 14.062], [3.375, 6.854, 9.687], [6.627, 9.704, 5.369], [9.411, 2.008, 11.683], [2.453, 5.293, 14.494], [6.718, 4.893, 7.563], [4.509, 2.993, 8.276], [5.867, 2.92, 9.168], [7.6, 8.615, 7.661], [0.049, 0.862, 11.899], [7.223, 6.664, 12.066], [6.939, 9.629, 9.92], [5.556, 5.339, 5.226], [1.045, 4.351, 5.887], [4.073, 9.597, 9.76], [8.348, 3.036, 8.227], [1.243, 9.675, 5.5], [7.46, 4.728, 10.145], [0.618, 6.174, 10.974], [0.204, 8.68, 6.277], [0.425, 3.9, 16.458], [8.161, 10.029, 10.871], [2.554, 0.598, 12.395], [0.672, 7.478, 10.02], [4.457, 6.346, 7.346], [8.14, 1.16, 11.077], [4.44, 8.009, 10.183], [7.862, 9.688, 6.446], [9.864, 2.401, 6.19], [9.59, 5.767, 11.252], [4.021, 10.445, 8.386], [7.293, 3.114, 5.778], [2.915, 6.08, 5.253], [0.926, 3.338, 9.851], [3.371, 5.82, 8.408], [4.822, 3.277, 6.697], [7.117, 3.914, 8.807], [9.486, 9.559, 10.102], [1.555, 5.878, 6.142], [8.068, 6.083, 10.85], [3.652, 4.265, 8.826], [3.831, 10.454, 5.266], [1.917, 5.953, 7.724], [3.85, 1.557, 8.475], [6.113, 4.17, 6.225], [1.47, 0.723, 11.173], [5.68, 7.536, 9.249], [8.539, 3.336, 16.099], [3.681, 1.364, 14.549], [1.891, 1.73, 6.119], [5.171, 9.845, 7.404], [1.936, 2.168, 10.497], [8.015, 0.734, 6.935], [0.844, 2.901, 6.623], [1.087, 5.946, 13.844], [9.223, 9.119, 5.768], [2.683, 10.059, 7.55], [0.941, 3.118, 8.237], [0.354, 8.955, 9.497], [7.099, 8.228, 9.1], [2.395, 0.167, 6.064], [1.308, 4.849, 10.27], [7.885, 9.452, 12.357], [8.362, 2.306, 6.756], [1.448, 10.033, 10.096], [4.749, 7.971, 5.347], [0.517, 7.113, 5.885], [4.431, 6.442, 5.732], [8.196, 7.2, 9.669], [0.293, 8.938, 7.884], [9.993, 3.019, 10.571], [5.069, 9.499, 5.805], [4.242, 3.488, 12.744], [0.994, 1.835, 19.658], [6.692, 5.383, 19.638], [3.685, 9.048, 21.954], [4.802, 7.299, 22.243], [6.168, 0.296, 23.716], [2.081, 0.19, 19.467], [3.684, 5.553, 21.955], [4.8, 0.298, 22.241], [5.714, 0.211, 19.948], [10.261, 7.38, 20.184], [7.466, 9.042, 23.344], [3.685, 2.05, 21.953], [8.975, 0.291, 15.978], [8.936, 5.545, 21.955], [6.212, 2.042, 21.757], [8.61, 0.292, 23.766], [2.575, 2.929, 19.471], [6.416, 2.066, 19.601], [2.217, 9.046, 23.348], [0.95, 5.865, 19.685], [3.361, 3.8, 23.767], [2.217, 7.669, 19.598], [5.12, 5.515, 18.192], [8.61, 3.791, 23.765], [4.8, 3.801, 22.241], [8.615, 7.294, 23.772], [7.462, 2.041, 23.342], [6.288, 8.11, 13.098], [7.788, 3.705, 19.488], [5.197, 3.765, 20.128], [2.215, 2.048, 23.343], [3.853, 3.781, 18.355], [0.919, 3.799, 23.717], [8.937, 9.042, 21.954], [0.842, 9.17, 19.637], [1.281, 2.223, 14.142], [10.054, 7.294, 22.246], [10.05, 3.793, 22.242], [0.966, 9.037, 21.764], [7.465, 5.543, 23.344], [5.643, 4.435, 15.699], [3.79, 7.191, 18.443], [3.366, 7.301, 23.774], [6.283, 6.254, 16.512], [5.349, 2.488, 17.903], [6.705, 9.746, 14.51], [7.636, 1.528, 17.978], [6.213, 9.04, 21.76], [6.173, 7.294, 23.717], [9.462, 4.09, 17.866], [10.49, 3.942, 19.864], [6.169, 3.797, 23.715], [2.214, 5.549, 23.347], [10.063, 0.255, 20.147], [0.962, 2.042, 21.759], [0.699, 6.998, 15.042], [6.687, 2.824, 16.389], [6.213, 5.544, 21.759], [10.189, 1.876, 18.058], [0.963, 5.542, 21.761], [2.711, 7.549, 16.789], [0.023, 5.824, 17.931], [3.361, 0.3, 23.766], [8.934, 2.041, 21.951], [3.107, 3.819, 16.534], [0.923, 7.293, 23.722], [0.919, 0.298, 23.716], [5.648, 0.809, 12.477], [6.459, 8.741, 19.525], [4.909, 7.454, 20.143], [10.051, 0.293, 22.242], [6.381, 7.034, 14.741], [4.253, 1.91, 11.827], [7.529, 7.131, 19.879], [8.056, 9.548, 18.428], [9.122, 0.29, 17.669], [10.44, 4.836, 13.742], [1.704, 5.406, 16.53], [1.255, 8.638, 16.013], [1.64, 10.101, 14.792], [2.613, 5.468, 18.51], [0.169, 9.485, 17.655], [1.353, 6.566, 12.361], [7.719, 5.41, 17.579], [7.348, 0.83, 13.349], [5.004, 10.433, 14.974], [5.678, 7.908, 17.707], [6.265, 1.633, 14.95], [4.799, 8.022, 11.731], [4.753, 10.24, 16.63], [3.816, 3.806, 14.632], [8.849, 2.4, 13.139], [4.338, 9.041, 14.169], [10.145, 3.227, 14.724]]}, "structure_after_r2SCAN": {"cell_angstrom": [10.5, 10.5, 29.0], "elements": "Si O O Si O O Si O O O O O O O O O O O Si Si O Si O O O O Si Si O O Si O O Si Si O Si O Si Si O O O O Si Si O O O O O O O Si Si O O O Si Si Si O O Si O O O Si O O O Si O Hf Hf O Hf O O O Hf O O Hf O O O O O O Hf Hf Hf O O O O Hf O Hf Hf O O Hf Hf O O Hf O Hf Hf O Hf O Hf O Hf O O O O O Hf O O Hf O O O Hf O O O O O O O O O O O Hf O Hf O Sc O O Mo O Sc Sc O O O O O Sc Mo O O O O Sc O O Sc", "tags": "11011001011100100110111101100100010001010000011110010010001101101000101011122212211221222112121122221112122112222112111122112212112121122122111211111111111111111111111", "positions_angstrom": [[2.412, 0.585, 13.974], [3.401, 6.857, 9.679], [6.627, 9.704, 5.369], [9.521, 1.867, 11.783], [2.904, 5.335, 14.207], [6.718, 4.893, 7.563], [4.509, 2.993, 8.276], [5.882, 2.916, 9.132], [7.6, 8.615, 7.661], [0.217, 0.759, 11.906], [7.194, 6.693, 11.874], [7.072, 9.41, 10.168], [5.556, 5.339, 5.226], [1.045, 4.351, 5.887], [4.154, 9.601, 9.761], [8.348, 3.036, 8.227], [1.243, 9.675, 5.5], [7.513, 4.662, 10.16], [0.647, 6.132, 10.93], [0.204, 8.68, 6.277], [0.866, 3.881, 16.376], [8.346, 9.87, 11.033], [2.751, 0.482, 12.27], [0.708, 7.406, 9.948], [4.457, 6.346, 7.346], [8.239, 0.989, 11.253], [4.482, 7.995, 10.173], [7.862, 9.688, 6.446], [9.864, 2.401, 6.19], [9.621, 5.79, 11.307], [4.021, 10.445, 8.386], [7.293, 3.114, 5.778], [2.915, 6.08, 5.253], [0.892, 3.267, 9.856], [3.371, 5.82, 8.408], [4.822, 3.277, 6.697], [7.117, 3.914, 8.807], [9.586, 9.496, 10.107], [1.555, 5.878, 6.142], [8.126, 6.042, 10.774], [3.652, 4.265, 8.826], [3.831, 10.454, 5.266], [1.917, 5.953, 7.724], [3.85, 1.557, 8.475], [6.113, 4.17, 6.225], [1.608, 0.677, 11.106], [5.728, 7.521, 9.247], [8.955, 3.344, 16.063], [4.004, 0.846, 14.348], [1.891, 1.73, 6.119], [5.171, 9.845, 7.404], [1.921, 2.12, 10.424], [8.015, 0.734, 6.935], [0.844, 2.901, 6.623], [1.418, 5.78, 13.667], [9.223, 9.119, 5.768], [2.683, 10.059, 7.55], [0.941, 3.118, 8.237], [0.437, 8.905, 9.482], [7.178, 8.157, 9.116], [2.395, 0.167, 6.064], [1.275, 4.784, 10.248], [8.318, 9.201, 12.514], [8.362, 2.306, 6.756], [1.556, 9.955, 10.061], [4.749, 7.971, 5.347], [0.517, 7.113, 5.885], [4.431, 6.442, 5.732], [8.285, 7.062, 9.513], [0.293, 8.938, 7.884], [9.986, 2.919, 10.643], [5.069, 9.499, 5.805], [4.903, 3.065, 12.867], [1.402, 1.831, 19.441], [7.08, 5.472, 19.461], [4.107, 9.063, 21.756], [5.224, 7.315, 22.044], [6.589, 0.312, 23.517], [2.474, 0.19, 19.273], [4.105, 5.568, 21.756], [5.222, 0.314, 22.042], [6.151, 0.236, 19.769], [10.712, 7.378, 19.994], [7.888, 9.057, 23.145], [4.107, 2.066, 21.754], [9.303, 0.311, 15.706], [9.357, 5.561, 21.756], [6.633, 2.058, 21.558], [9.032, 0.308, 23.567], [2.981, 2.893, 19.138], [6.855, 2.089, 19.43], [2.639, 9.062, 23.149], [1.437, 5.891, 19.487], [3.783, 3.816, 23.568], [2.653, 7.708, 19.34], [5.597, 5.523, 17.925], [9.032, 3.806, 23.566], [5.221, 3.816, 22.042], [9.036, 7.31, 23.573], [7.884, 2.057, 23.143], [6.373, 8.135, 12.985], [8.175, 3.786, 19.22], [5.601, 3.797, 19.917], [2.636, 2.064, 23.144], [4.319, 3.77, 18.116], [1.34, 3.814, 23.518], [9.358, 9.057, 21.755], [1.242, 9.171, 19.45], [1.558, 1.869, 14.267], [10.476, 7.309, 22.048], [10.472, 3.809, 22.043], [1.387, 9.053, 21.565], [7.887, 5.558, 23.145], [6.271, 4.378, 15.582], [4.223, 7.2, 18.194], [3.788, 7.316, 23.575], [6.777, 6.285, 16.33], [5.792, 2.437, 17.735], [7.085, 9.369, 15.011], [8.094, 1.482, 17.864], [6.635, 9.056, 21.561], [6.595, 7.31, 23.518], [9.861, 4.264, 17.711], [10.9, 3.968, 19.625], [6.59, 3.812, 23.516], [2.636, 5.564, 23.148], [10.463, 0.255, 19.954], [1.383, 2.058, 21.56], [0.95, 6.712, 14.941], [7.133, 2.688, 16.244], [6.634, 5.559, 21.56], [10.665, 1.698, 17.783], [1.384, 5.558, 21.562], [3.058, 7.418, 16.568], [0.541, 5.928, 17.731], [3.782, 0.315, 23.567], [9.356, 2.057, 21.752], [3.683, 3.899, 16.236], [1.345, 7.309, 23.523], [1.341, 0.314, 23.518], [6.108, -0.117, 12.906], [6.874, 8.767, 19.342], [5.341, 7.404, 19.928], [10.472, 0.308, 22.043], [6.504, 6.842, 14.49], [4.777, 1.26, 12.444], [7.954, 7.19, 19.751], [8.461, 9.523, 18.211], [9.539, 0.241, 17.434], [10.948, 4.516, 13.53], [2.166, 5.359, 16.32], [1.492, 8.385, 15.86], [1.836, 9.715, 14.527], [3.113, 5.45, 18.359], [0.521, 9.427, 17.46], [1.484, 6.552, 12.248], [8.28, 5.639, 17.419], [7.965, 0.323, 13.835], [5.371, 10.082, 15.163], [6.118, 7.919, 17.515], [6.588, 1.377, 14.951], [4.785, 8.007, 11.735], [4.821, 10.166, 16.772], [4.521, 4.169, 14.407], [9.1, 2.161, 13.314], [4.641, 8.682, 14.43], [10.546, 3.044, 14.715]]}, "run_times": ["melt and quench of 2 cells with the learned potential PET-MAD, 64 runs (167 atoms): 2,486 to 5,265 s each on 4 vCPUs (AMD EPYC, Intel Xeon).", "r²SCAN relaxation, 127 runs (167 atoms): 100 to 968 s each on 16 vCPUs (AMD EPYC, Intel Xeon).", "HSE06 single point, 4 runs (167 atoms): 435 to 449 s each on 16 vCPUs (AMD EPYC)."]}